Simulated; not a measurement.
{"formula": "InF3", "space_group": "R-3c", "property": "an insulator's quasiparticle gap, with spin–orbit coupling", "method": {"name": "G₀W₀ with spin–orbit coupling, starting from the crystal as relaxed in r²SCAN", "program": "dft", "run_in": "G₀W₀ with spin–orbit coupling", "as_run": ["G₀W₀ from r²SCAN, by the DFT code, on the structure that r²SCAN relaxed in the DFT code, with the screening's full dependence on frequency and without phonons. Each band edge is then moved as spin–orbit coupling moves it in r²SCAN."], "by_quantity": ["band gap, least direct gap: G₀W₀ from r²SCAN, plus r²SCAN's shift by spin–orbit coupling"], "in_general": "One step of many-body perturbation theory corrects the band edges, usually r²SCAN's. With elements beyond Ni, each then moves as spin–orbit coupling moves it in r²SCAN. Excitons and phonons are left out. On 23 heavy-atom crystals it missed measured gaps by 0.2 eV on average and 0.9 at worst, mostly too wide. Beyond those, CsF's was 0.8 too narrow. Copper's filled d levels make gaps about 1 eV too narrow, probably partly because our basis is incomplete. The DFT code calculates the quasiparticle levels, and r²SCAN's with and without the coupling. Our own scripts extrapolate the first in plane waves and k-points, interpolate them onto the crystal's denser bands, and add the coupling's effect.", "caveats": ["Leaving out phonons usually makes such a gap too wide, but G₀W₀ itself can fall short here, and the two errors then partly cancel: against measured gaps with the phonons' narrowing removed, G₀W₀ from r²SCAN was 0.3 eV too narrow in MgO and 0.9 in LiF.", "No parameter was fitted to measurement, but r²SCAN is G₀W₀'s usual start here because it came nearest to measured gaps in tests, which may have included this crystal."]}, "notes": ["G₀W₀ from r²SCAN, by the DFT code, on the structure that r²SCAN relaxed in the DFT code, with the screening's full dependence on frequency and without phonons. Each band edge is then moved as spin–orbit coupling moves it in r²SCAN.", "Leaving out phonons usually makes such a gap too wide, but G₀W₀ itself can fall short here, and the two errors then partly cancel: against measured gaps with the phonons' narrowing removed, G₀W₀ from r²SCAN was 0.3 eV too narrow in MgO and 0.9 in LiF."], "structure": {"cell": {"a": 5.296, "c": 14.602}, "sites": [["In", "6b", 0, 0, 0], ["F", "18e", 0.3671, 0, 0.25]], "relaxed_in": "r²SCAN", "starting_structure": "a measured one from the Crystallography Open Database"}, "values": {"band_gap_by_G₀W₀_plus_r²SCAN's_shift_by_spin–orbit_coupling_in_eV": 8.56, "least_direct_gap_by_G₀W₀_plus_r²SCAN's_shift_by_spin–orbit_coupling_in_eV": 8.58, "excess_of_the_least_direct_gap_over_the_band_gap_by_G₀W₀_plus_r²SCAN's_shift_by_spin–orbit_coupling_in_eV": 0.02}, "notes_on_the_results": {"notes": ["Band gap in G₀W₀, with spin–orbit coupling: 8.56 eV, indirect, from the zone-boundary point k = (0, 0.5, 1) to Γ. The least direct gap is 8.58 eV, at Γ. Other k-points, in another valley or along a flat band, lie so near an edge in energy that whether the gap is direct is too close to tell. Taken at face value, the valence band is 0.02 eV lower at Γ than at the zone-boundary point k = (0, 0.5, 1). Here k is in the reciprocal axes of the conventional cell. Without the coupling the band gap is 8.56 eV. The steps and the error that follow are of that gap.", "In r²SCAN, G₀W₀'s two edge states lie 5.21 eV apart. That is 0.07 eV more than r²SCAN's gap, so they aren't both r²SCAN's own band edges. With bare exact exchange in place of r²SCAN's exchange and correlation they would lie 16.3 eV apart, so screening takes back 7.7 eV. The quasiparticles' weights Z are 0.80 at the top and 0.87 at the bottom.", "Convergence: 64 k-points, with the screening and the empty bands cut off at 100 eV, give an unconverged 7.99 eV. Extrapolating the mesh, from 27 and 64 points, changes that by −0.02 eV. Extrapolating the basis, by runs with harder PAW files and cutoffs of up to 400 eV on a coarser mesh, and by a remainder that is fitted to higher cutoffs in small cells, changes it by +0.59 eV. The numerical error is about ±0.10 eV, mostly from the basis."], "on_the_method": {"caveats": ["The numerical error is about ±0.10 eV, mostly from the basis."], "uncertainty_of_the_calculation": {"band gap": "0.1 eV"}}}, "run_times": {"this_calculation": ["G₀W₀@r²SCAN quasiparticle energies with their ground state, 5 runs (8 atoms): from 5 s (4 k-points, 303 bands, 100 eV screening cutoff) to 4.4 min (4×4×4 k-mesh, 303 bands, 100 eV screening cutoff) on 4 vCPUs, summing to 7.0 min.", "G₀W₀@r²SCAN quasiparticle energies with their ground state (8 atoms, 4 k-points, 2,190 bands, 400 eV screening cutoff): 2.3 min on 16 vCPUs (AMD EPYC).", "r²SCAN single point with band energies (8 atoms, 108 k-points, bands at 12 k-points): 3 s on 4 vCPUs (AMD EPYC).", "r²SCAN+SOC single point with band energies (8 atoms, 108 k-points, with a search for the band edges over many further k-points): 25 s on 16 vCPUs (Intel Xeon).", "Together these used 72 vCPU-minutes."]}}